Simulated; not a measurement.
{"formula": "TiPd", "space_group": "Pmma", "property": "surface energy and work function", "of": {"face": "(1 0 0)", "termination": "TiPd, with TiPd at 2.25 Å beneath it as cut"}, "method": {"name": "r²SCAN on a slab", "program": "dft", "known_error": "In our r²SCAN tests on four faces of Fe and Ni, work functions were 0.25 to 1.0 eV too low, and Fe's mean surface energy matched measurement; other magnets' are untested."}, "notes": ["The slab was started in the crystal's magnetic order, and no other was tried at the face.", "The surface stress is rough: in our test on one face of a metal, it went from 0.8 to 1.9 N/m with the mesh and the thickness.", "The moments are sizes, for each element's outermost atoms, however deep those lie. Each is within a sphere whose radius is about 0.4 of its atom's shortest bond, so a change in that bond at the face changes the value by that alone.", "The cut breaks 29.0 Ti–Pd (2.73 Å), 7.3 Pd–Pd (2.87 Å) and 7.3 Ti–Ti (2.93 Å) bonds per nm², for the two new faces together.", "The slab is bare and stoichiometric. A learned potential (PET-OMat) chose its cut and starting positions, from which r²SCAN relaxed it. A reconstruction may have been missed, and no other thickness was tried.", "The remaining notes are on the crystal's structure and ground state.", "A real form can lie above another if it is made at high pressure or temperature. DFT can also misrank two forms, as r²SCAN puts rutile above anatase, and hcp Co above bcc.", "r²SCAN can give a metal moments that are too large, or that the real one lacks, and can choose the wrong order."], "caution": "The crystal's structure or ground state is in some doubt; see the notes after the results.", "structure": {"cell": {"a": 4.508, "b": 2.837, "c": 4.856}, "sites": [["Ti", "2e", 0.25, 0, 0.1934], ["Pd", "2f", 0.25, 0.5, 0.6822]], "relaxed_in": "r²SCAN", "starting_structure": "a calculated one from the Materials Project", "slab": {"atoms": 24, "thickness_A": 13.5, "surface_cell": {"a": 2.84, "b": 9.71, "gamma": 90.0}}}, "values": {"surface_energy_J_per_m2": 1.76, "work_function_eV": 4.15, "tensile_surface_stress_averaged_over_directions_N_per_m": 1.4, "outer_atoms_move_out_from_slab_middle_A": {"Ti": -0.13, "Pd": 0.01}, "moment_within_spheres_of_topmost_atoms_μB": {"Ti": 1.01}, "their_moment_within_spheres_in_the_crystal_μB": {"Ti": 0.7}}, "ground_state": {"method": "r²SCAN", "program": "dft", "energy_above_hull_meV_per_atom": 6, "magnetic_order": "antiferromagnetic", "kind_of_order_is_decided_in_this_method": false}, "notes_on_the_results": {"notes": ["The remaining notes are on the crystal's structure and ground state.", "The crystal lies 6 meV per atom above another structure of this formula, one built by analogy in space group P31m.", "The magnetic order is undecided, since the lowest states are too close to rank with confidence."]}, "run_times": {"this_property": ["The learned potential PET-OMat, first guess at the structure, which DFT may not use (8 atoms): 10 s on 4 vCPUs (AMD EPYC).", "The learned potential PET-OMat, screening and relaxations of candidate slabs, 3 runs (at most 96 atoms): from 23 s (1 face) to 89 s (12 faces) on 16 vCPUs (Intel Xeon), summing to 2.5 min.", "r²SCAN relaxation in a fixed cell, 5 runs (spin-polarised, cell with vacuum): from 2.1 min (16 atoms, 104 k-points, 4 steps) to 20 min (32 atoms, 39 k-points, 4 steps) on 16 vCPUs (AMD EPYC), summing to 42 min.", "r²SCAN single point, 8 runs (spin-polarised): from 21 s (8 atoms, 1,680 k-points) to 21 min (32 atoms, 100 k-points, cell with vacuum) on 16 vCPUs (AMD EPYC), summing to 34 min.", "Together these used 21 vCPU-hours.", "These runs were for 5 cuts of its faces together."]}}